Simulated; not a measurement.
{"formula": "RbPrSe2", "space_group": "R-3m", "property": "orbital make-up of the electronic states", "method": {"name": "r²SCAN+rVV10, with Löwdin's projections of the states", "program": "our DFT code", "known_error": "In our tests on 61 crystals, our DFT code and VASP agreed within 0.05 eV on a centre and 1 point on a share nine times in ten, but another choice of orbitals often changes a share by 10 to 60% of itself, and typically moves a centre by 0.1 eV, or by 0.3 for an early metal's d and 0.7 for a metal's p."}, "notes": ["Our DFT code projects the states on free atoms' orbitals, made orthogonal by Löwdin's method, and our own script averages over energy, so counts and shares are approximate.", "A shell's centre is the mean energy of the middle 80% of its filled states, over all its element's atoms, and its marks are the means around their 10% and 90% points. Its count includes its share of the bonds, so a formally empty shell has one too.", "Energies are from the valence-band top, and states are counted down to −17 eV. A shell may have gaps between its marks, so its centre is a mean and needn't be a level. Weight in a distant band can pull a mark far out, and the centre too.", "The shares of the highest filled and the lowest empty state are means over any states that are degenerate with them. Those within 0.3 eV can differ, since a flatter band nearby can outweigh that state.", "The rest of the states lies in shells that aren't named, such as most elements' outer s, or in no orbital, as between the atoms. Most metals' empty p shells aren't projected on, so their neighbours' counts and shares take in part of that weight.", "The d shell of Pr is wide enough to take in part of the neighbours' states, so its weight in the filled states can be too high.", "These states are calculated without spin–orbit coupling, which would split Rb 4p and Se 4p.", "The remaining notes are on the crystal's structure and ground state.", "Pr is calculated as trivalent, with its 4f electrons held in the core, so their moment and levels are left out. Its PAW file is pslibrary's, regenerated with an added f projector that was set by agreement with VASP.", "The gap in r²SCAN+rVV10 is usually too narrow, but the 4f levels that are left out, above all Pr's and Tb's, can really lie inside a wide gap, and make the real one narrower still."], "structure": {"cell": {"a": 4.37, "c": 23.75}, "sites": [["Rb", "3a", 0, 0, 0], ["Pr", "3b", 0, 0, 0.5], ["Se", "6c", 0, 0, 0.2351]], "relaxed_in": "r²SCAN+rVV10", "starting_structure": "a measured one from the Crystallography Open Database"}, "values": {"filled_shells": {"Rb 4p": {"electrons_per_atom": 6.0, "centre_eV": -10.25, "lower_mark_eV": -10.6, "upper_mark_eV": -10.1}, "Pr 5d": {"electrons_per_atom": 1.8, "centre_eV": null, "lower_mark_eV": null, "upper_mark_eV": -1.0}, "Se 4p": {"electrons_per_atom": 4.9, "centre_eV": -1.28, "lower_mark_eV": -2.2, "upper_mark_eV": -0.4}}, "shares_within_0.3_eV_of_the_valence_band_top_percent": {"Se 4p": 95, "Pr 5d": 2, "the rest": 3}, "shares_within_0.3_eV_of_the_conduction_band_bottom_percent": {"Pr 5d": 76, "Se 4p": 9, "the rest": 15}, "shares_of_the_highest_filled_state_percent": {"Se 4p": 98, "the rest": 2}, "shares_of_the_lowest_empty_state_percent": {"Pr 5d": 77, "Se 4p": 7, "the rest": 16}}, "ground_state": {"method": "r²SCAN+rVV10", "program": "our DFT code", "energy_above_hull_meV_per_atom": 0, "magnetic_order_without_4f_moments": "none"}, "notes_on_the_results": {"notes": ["Part of Pr 5d lies far down, among the s bands, which pull its lower mark down to −9.4 eV, and can pull its centre too, which comes out at −2.18 eV, so neither is given as a value.", "The highest energy at which Rb 4p holds most of the states is −9.88 eV, and the next band begins 7.15 eV above that."]}, "run_times": {"this_property": ["Our DFT code, r²SCAN+rVV10 single point with density of states (4 atoms, 7×7×7 k-mesh, 15×15×15 k-mesh for the density of states): 11 s on 16 vCPUs (AMD EPYC)."]}}